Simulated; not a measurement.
{"formula": "SrAg2SiSe2S2", "space_group": "C2", "property": "elastic stiffness", "method": {"name": "r²SCAN, from the stresses under strains of about 1% with the atoms relaxed, at 0 K", "program": "dft", "known_error": "In our tests of r²SCAN on semiconductors and insulators without moments, the bulk modulus was typically 6% from the measured one (167 crystals), and the shear modulus 4%, mostly too high (57)."}, "notes": ["The constants are the independent ones, in Voigt's notation, with x along a and y in the plane of a and b.", "The first three moduli are a polycrystal's, as Hill's means of Reuss's and Voigt's bounds, and they give the sound speeds and the Debye temperature. The hydrostatic bulk modulus is a single crystal's, in the limit of zero pressure. The minimum conductivity is Cahill's estimate of what vibrations alone would carry in the same solid fully disordered, at high temperature, and isn't the crystal's.", "An elastically stable crystal can still have unstable vibrations.", "The remaining notes are on the crystal's structure and ground state.", "r²SCAN puts Cu's and Ag's filled d levels too high, so such a compound's gap is typically 0.6 to 1.1 eV too narrow, and can close."], "values": {"bulk_modulus_GPa": 44.6, "shear_modulus_GPa": 16.7, "young_modulus_GPa": 44.5, "poisson_ratio": 0.33, "elastically_stable": true, "elastic_constants_GPa": {"C11": 66.7, "C12": 42.0, "C13": 23.0, "C22": 100, "C23": 37.6, "C33": 56.4, "C44": 17.3, "C55": 10.1, "C66": 20.2, "C15": 0.3, "C25": -2.4, "C35": 2.5, "C46": 0.4}, "density_g_per_cm3": 4.87, "hydrostatic_bulk_modulus_GPa": 41.7, "bulk_modulus_bounds_GPa": [41.7, 47.6], "shear_modulus_bounds_GPa": [15.7, 17.6], "universal_anisotropy_index": 0.73, "bulk_over_shear_modulus": 2.68, "young_moduli_along_x_y_z_GPa": [47.8, 61.5, 40.2], "linear_compressibilities_along_x_y_z_per_TPa": [9.96, 0.72, 13.3], "longitudinal_sound_speed_km_per_s": 3.71, "transverse_sound_speed_km_per_s": 1.85, "mean_sound_speed_km_per_s": 2.08, "debye_temperature_K": 215, "minimum_lattice_thermal_conductivity_W_per_m_K": 0.5}, "structure": {"cell": {"a": 10.352, "b": 6.9, "c": 7.039, "beta": 131.32}, "sites": [["Ag", "4c", 0.1958, 0, 0.6815], ["Sr", "2a", 0, 1.0045, 0], ["Si", "2b", 0, 0.4922, 0.5], ["Se", "4c", 0.1583, 0.6876, 0.849], ["S", "4c", 0.1621, 0.3183, 0.4833]], "relaxed_in": "r²SCAN", "starting_structure": "a calculated one from the Open Quantum Materials Database"}, "ground_state": {"method": "r²SCAN", "program": "dft", "energy_above_hull_meV_per_atom": 22, "magnetic_order": "none"}, "run_times": {"this_property": ["r²SCAN relaxation in a fixed cell for the elastic constants, 9 runs (8 atoms, 294 k-points): from 18 s (3 steps) to 58 s (6 steps) on 16 vCPUs (AMD EPYC), summing to 6.0 min."]}}